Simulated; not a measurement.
{"formula": "UPb3", "space_group": "Pm-3m", "property": "magnetic ground state among collinear orders", "method": {"name": "r²SCAN", "program": "dft", "known_error": "On compounds of Ce, Yb and the actinides in our tests, it told rightly whether a magnet has a net moment or is an antiferromagnet in 29 of 41, and gave moments to 30 of 43 that have no magnetic order."}, "notes": ["The moments are spins alone, and a site's is that within a sphere whose radius is about 0.4 of its atom's shortest bond.", "The values with spin–orbit coupling rest on a further run, with no atom moved and the spins started along c. All the others leave it out.", "A partly filled 5f shell has several states in r²SCAN, and a calculation can end in one that is up to 0.1 eV per atom above the lowest, with another gap and another ranking of the magnetic orders. In our tests, r²SCAN's volumes for metals with moments on uranium ran from 4% too small to 7% too large.", "The moments on uranium are the spins alone, without the orbital moment, which opposes the spin and is usually as large or larger. The real moments on uranium, and their order, may be quite different, and in many such metals they vanish.", "DFT can miss strong correlation in the 5f bands of uranium, so the real states at the Fermi level may be quite different.", "r²SCAN can give a metal moments that are too large, or that the real one lacks, and can choose the wrong order."], "caution": "Some of these results are doubtful; see the notes after them.", "structure": {"cell": {"a": 4.859}, "sites": [["U", "1a", 0, 0, 0], ["Pb", "3c", 0, 0.5, 0.5]], "relaxed_in": "r²SCAN", "starting_structure": "a measured one from the Crystallography Open Database"}, "values": {"magnetic_order": "antiferromagnetic", "kind_of_order_is_decided_in_this_method": false, "net_moment_μB_per_formula_unit": 0.0, "site_moments_μB": {"U": [2.77, -2.77]}, "with_spin_orbit": {"sizes_of_spin_moments_μB": {"U": 2.58}}, "without_it_on_the_same_k_points": {"sizes_of_spin_moments_μB": {"U": 2.76}}, "list_of_orders_from_another_structure_or_filling": [{"order": "the ground state's order (spins opposed in 2/3 of the U–U pairs at 4.86 Å)", "energy_meV_per_magnetic_atom": -443}, {"order": "spins opposed in 1/3 of the U–U pairs at 4.86 Å", "energy_meV_per_magnetic_atom": -404}, {"order": "parallel spins", "energy_meV_per_magnetic_atom": 0}, {"order": "spins opposed in all of the U–U pairs at 4.86 Å", "energy_meV_per_magnetic_atom": 43}]}, "measured": ["The measured magnetic order is antiferromagnetic, at low temperature (quoted by Haga et al., Acta Physica Polonica B, 2003).", "The measured ordered moment of its U atoms is about 1.7 μB (quoted by Haga et al., Acta Physica Polonica B, 2003). In U the orbital moment opposes the spin and is often the larger, so the measured moment can't be compared with a calculated spin, and any nearness of the two is chance.", "A real order can be non-collinear, or repeat over a longer distance than any of the few arrangements that are calculated.", "An ordered moment that is measured by neutrons includes the orbital part, and in an antiferromagnet is lowered by zero-point fluctuations of the spins, while a calculated one is the spin within a sphere."], "ground_state": {"method": "r²SCAN", "program": "dft", "energy_above_hull_meV_per_atom": 0}, "notes_on_the_results": {"notes": ["By their coarse meshes of k-points, the list's energies can be several meV off.", "The runs in the list of orders had another structure, spin state or filling of the orbitals than the ground state, so their energies don't measure the coupling of its spins.", "Spins are opposed in 2/3 of the U–U pairs at 4.86 Å and in 2/3 at 6.87 Å. The spins form alternating (110) layers, 3.4 Å apart.", "This is the lowest state found from five collinear starts. The list's distances and energies, per U, are from rougher runs with fewer k-points, on the structure relaxed from parallel spins. With the full k-points, this state lies 428 meV per U below parallel spins. Relaxing the crystal in its magnetic order failed or led to another order, so its structure is not its own minimum. The list leaves out the state without moments, which lies at +707.", "Its orders lie further apart than couplings of spins could put them, mostly by their fillings of the 5f orbitals, so the order is in doubt."]}}